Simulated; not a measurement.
{"formula": "Sc6CuSb2", "space_group": "P-62m", "property": "Bader charges", "method": {"name": "r²SCAN, with Bader's analysis of the density", "program": "our DFT code", "known_error": "In our tests on over 100 crystals, our DFT code's and VASP's mean charges of an element differed by 0.01 e in the median, and by about 0.3 e at most, in perchlorates, where our DFT code's match a calculation with all the electrons."}, "notes": ["A Bader charge is not an oxidation state: in a salt it's usually smaller, and in an alloy it also counts how the atoms share the space.", "Our own script averages the atoms' charges, and gives any maximum of the density on a bond between two like atoms of a non-metal or metalloid to those atoms.", "Electrons between the atoms, as in an electride, count as an atom's unless the density has a maximum there.", "The values leave out spin–orbit coupling.", "The remaining notes are on the crystal's structure and ground state.", "r²SCAN can give a metal moments that are too large, or that the real one lacks, and can choose the wrong order."], "structure": {"cell": {"a": 7.668, "c": 3.951}, "sites": [["Sc", "3f", 0.4022, 0, 0], ["Sc", "3g", 0.7616, 0, 0.5], ["Cu", "1a", 0, 0, 0], ["Sb", "2d", "1/3", "2/3", 0.5]], "relaxed_in": "r²SCAN", "starting_structure": "a calculated one from the Alexandria database"}, "values": {"mean_charges_e": {"Sc": 1.26, "Cu": -3.0, "Sb": -2.28}, "mean_basin_volumes_Å3": {"Sc": 14.5, "Cu": 34.3, "Sb": 40.1}}, "ground_state": {"method": "r²SCAN", "program": "our DFT code", "energy_above_hull_meV_per_atom": 22, "magnetic_order": "ferromagnetic"}, "run_times": {"this_property": ["Our DFT code, r²SCAN single point with Bader charges (9 atoms, 624 k-points, spin-polarised): 3.0 min on 4 vCPUs (AMD EPYC)."]}}